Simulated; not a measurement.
{"material": "SrPtIn2", "space_group": "Cmcm (63)", "method": "Plane-wave PAW DFT in our DFT code, on a perfect, fully ordered crystal, which may really be disordered, or stable only at another pressure or temperature. The main method, r²SCAN, relaxed it at 0 K within its space group, and searched its primitive cell for a lower electronic or magnetic state. Its Fermi surface is in r²SCAN, PBEsol, LAK (the meta-GGA of Lebeda, Aschebrock and Kümmel), HSE06 and r²SCAN with spin–orbit coupling, all from that structure and any moments, with no further search. Spin–orbit coupling is left out unless it's named. The interpolated bands were cut into sheets at a row of energies, for a thermal mean at 295 K, and Chambers's formula was summed over the electrons' semiclassical orbits on them, without magnetic breakdown. Except in any section on phonons, the scattering isn't calculated. Every state is assumed to have either the same mean free path λ or the same relaxation time, whose size then cancels from the weak-field Hall coefficient. In r²SCAN with spin–orbit coupling the sheets are the program's coarser ones, since the run with the usual ones failed. The Hall tensors for assumed scattering in r²SCAN with spin–orbit coupling, at 295 K, and any bands' parts of them, come instead from further runs, in which our own code summed the weak-field limit of Chambers's formula over the sheets' triangles, with no orbits. Those sheets were cut at the usual accuracy, though in r²SCAN with spin–orbit coupling without the program's optional refinement.", "definitions": "The Hall tensor R is that of E = (R B) × J, and is negative for electrons. Its mean is a third of its trace. The Hall density is 1/|eR|, from that mean, and counts the carriers only for a single round pocket. ρλ is the resistivity times an equal path, and its mean is that of the mean conductivity. The Hall mobility is the size of the mean R over the mean resistivity, so in an anisotropic metal it mixes directions. It's left out where the anisotropy is extreme, or puts it above the mobility for every choice of axes. The ballistic conductance is per area of the named plane. x lies along a, y in the plane of a and b, and z at right angles to both.", "tests": "Our tests, as shares of a Hall tensor's largest component (or of 0.5e-10 m³/C, if that is more), for assumed scattering: in the main method, finer meshes and sheets moved about 4,000 metals' tensors at 0 K by a median 0.3%, about one in 100 by over 10%, and the worst by 56%. Our own sum over the triangles stands in for the orbits where the usual sheets failed, where ρλ differs over tenfold between directions, or where the tensors at 0 and 295 K lie very far apart. In PBEsol, VASP with BoltzTraP2 repeated 131 cells of up to 8 atoms within a median 2.5% for equal paths and 5% for equal times, though a tenth were over about 20% off, and the worst 73%. The finer settings moved the mean transverse magnetoresistance at 100 T nm by a median 0.3% of itself and up to 20%, where it's over 0.001%. HSE06's k-mesh is twice as coarse as the others', and neither it nor the phonons' meshes were tested.", "lab_check": "Our Hall coefficients missed their lab check, which was fixed beforehand for equal paths. In 15 nonmagnetic compounds at room temperature, two of them silicides and none an aluminide, the main method's differed from the measured ones by a median 59%, with one sign wrong, and 5 of 14 elements' signs were wrong too. For equal times the compounds' differed by 57%, with no sign wrong. With the phonons' own scattering they differed by 39%, with no sign wrong, in the 14 that gave a value. Most of the measurements are of films or were read off figures, and three doubtful ones were left out. Other studies of three of our worst misses, which we looked for only afterwards, differ from those used by up to tenfold and lie nearer to ours, so these figures may overstate our errors up to twofold.", "series": ["Crystals in Cmcm with 4 In, 2 Pt and 2 X in the primitive cell: Hall coefficients", "Crystals in Cmcm with 4 In, 2 Sr and 2 X in the primitive cell: Hall coefficients"], "with_the_phonons'_scattering": "Its phonons weren't calculated, so its stability is unchecked too.", "Hall_coefficient_at_295_K_for_assumed_scattering_1e-10_m3_C": {"r²SCAN": {"equal_mean_free_paths": {"field along a": -5.58, "field along b": 2.04, "field along c": -2.36, "mean": -1.97}, "equal_relaxation_times": {"field along a": -4.68, "field along b": 2.68, "field along c": -0.127, "mean": -0.711}}, "PBEsol": {"equal_mean_free_paths": {"field along a": -6.29, "field along b": 1.92, "field along c": -2.01, "mean": -2.13}, "equal_relaxation_times": {"field along a": -4.66, "field along b": 2.44, "field along c": -0.919, "mean": -1.04}}, "LAK": {"equal_mean_free_paths": {"field along a": -5.57, "field along b": 1.97, "field along c": -2.62, "mean": -2.07}, "equal_relaxation_times": {"field along a": -4.78, "field along b": 2.52, "field along c": -0.38, "mean": -0.882}}, "HSE06": {"equal_mean_free_paths": {"field along a": -4.31, "field along b": 2.36, "field along c": -1.51, "mean": -1.15}, "equal_relaxation_times": {"field along a": -4.29, "field along b": 2.12, "field along c": 0.216, "mean": -0.651}}, "r²SCAN with spin–orbit coupling": {"equal_mean_free_paths": {"field along a": -5.97, "field along b": 2.8, "field along c": -1.99, "mean": -1.72}, "equal_relaxation_times": {"field along a": -4.62, "field along b": 3.0, "field along c": 0.005, "mean": -0.538}}}, "its_mean_for_equal_paths": {"sign": "All 5 methods with a value have it negative, though they share that assumption.", "range_across_methods_1e-10_m3_C": 0.98, "as_percent_of_their_mean_size": 54.0}, "from_that_mean": {"r²SCAN": {"sign": "as of electrons", "Hall_density_1e22_per_cm3": 3.17, "Hall_density_per_atom": 0.779, "Hall_mobility_for_each_nm_of_path_cm2_V_s": 1.05}, "PBEsol": {"sign": "as of electrons", "Hall_density_1e22_per_cm3": 2.93, "Hall_density_per_atom": 0.722, "Hall_mobility_for_each_nm_of_path_cm2_V_s": 1.19}, "LAK": {"sign": "as of electrons", "Hall_density_1e22_per_cm3": 3.02, "Hall_density_per_atom": 0.742, "Hall_mobility_for_each_nm_of_path_cm2_V_s": 1.1}, "HSE06": {"sign": "as of electrons", "Hall_density_1e22_per_cm3": 5.41, "Hall_density_per_atom": 1.33, "Hall_mobility_for_each_nm_of_path_cm2_V_s": 0.62}, "r²SCAN with spin–orbit coupling": {"sign": "as of electrons", "Hall_density_1e22_per_cm3": 3.63, "Hall_density_per_atom": 0.893, "Hall_mobility_for_each_nm_of_path_cm2_V_s": 0.844}}, "by_band_in_r²SCAN_for_equal_paths": {"about": "The bands near the Fermi level, upwards in energy, but for those with next to no part. Two that a screw axis sticks together on a face of the zone count as one.", "bands": [{"percent_of_the_conductivity": 50.7, "part_of_the_mean_Hall_coefficient_1e-10_m3_C": 1.74}, {"percent_of_the_conductivity": 49.3, "part_of_the_mean_Hall_coefficient_1e-10_m3_C": -3.71}]}, "magnetoresistance": {"about": "The rise of the resistivity in a field, in % and to no finer than 0.001, for equal paths. It depends only on the field times the path. A mean is over fields and currents along x, y and z. These values have no lab check.", "transverse_mean": {"r²SCAN": {"100 T nm": 1.7, "1000 T nm": 45.0}, "PBEsol": {"100 T nm": 1.7, "1000 T nm": 47.0}, "LAK": {"100 T nm": 1.6, "1000 T nm": 45.0}, "HSE06": {"100 T nm": 2.0, "1000 T nm": 48.0}, "r²SCAN with spin–orbit coupling": {"100 T nm": 2.3, "1000 T nm": 64.0}}, "longitudinal_mean": {"r²SCAN": {"100 T nm": 0.55, "1000 T nm": 14.0}, "PBEsol": {"100 T nm": 0.57, "1000 T nm": 14.0}, "LAK": {"100 T nm": 0.51, "1000 T nm": 14.0}, "HSE06": {"100 T nm": 0.64, "1000 T nm": 15.0}, "r²SCAN with spin–orbit coupling": {"100 T nm": 0.5, "1000 T nm": 11.0}}, "in_r²SCAN_at_100_T_nm": {"field along x": {"current along x": 0.38, "current along y": 1.9, "current along z": 1.2}, "field along y": {"current along x": 1.1, "current along y": 0.79, "current along z": 3.1}, "field along z": {"current along x": 0.62, "current along y": 1.9, "current along z": 0.48}}}, "Fermi_surface": {"r²SCAN": {"rho_lambda_1e-16_ohm_m2": {"along a": 19.1, "along b": 26.8, "along c": 14.2, "mean": 18.7}, "mean_speed_1e5_m_s": 6.95, "ballistic_conductance_1e15_S_m2": {"(001)": 0.474, "(100)": 0.409, "(010)": 0.296, "(110)": 0.394, "(101)": 0.415, "(011)": 0.442, "(111)": 0.404}}, "PBEsol": {"rho_lambda_1e-16_ohm_m2": {"along a": 18.4, "along b": 23.2, "along c": 14.3, "mean": 17.9}, "mean_speed_1e5_m_s": 6.62, "ballistic_conductance_1e15_S_m2": {"(001)": 0.477, "(100)": 0.421, "(010)": 0.33, "(110)": 0.411, "(101)": 0.427, "(011)": 0.455, "(111)": 0.419}}, "LAK": {"rho_lambda_1e-16_ohm_m2": {"along a": 19.0, "along b": 27.1, "along c": 14.2, "mean": 18.8}, "mean_speed_1e5_m_s": 7.01, "ballistic_conductance_1e15_S_m2": {"(001)": 0.473, "(100)": 0.409, "(010)": 0.293, "(110)": 0.393, "(101)": 0.414, "(011)": 0.441, "(111)": 0.403}}, "HSE06": {"rho_lambda_1e-16_ohm_m2": {"along a": 19.4, "along b": 26.1, "along c": 14.0, "mean": 18.6}, "mean_speed_1e5_m_s": 7.81, "ballistic_conductance_1e15_S_m2": {"(001)": 0.48, "(100)": 0.404, "(010)": 0.301, "(110)": 0.392, "(101)": 0.414, "(011)": 0.447, "(111)": 0.404}}, "r²SCAN with spin–orbit coupling": {"rho_lambda_1e-16_ohm_m2": {"along a": 18.8, "along b": 28.3, "along c": 17.1, "mean": 20.4}, "mean_speed_1e5_m_s": 6.54, "ballistic_conductance_1e15_S_m2": {"(001)": 0.41, "(100)": 0.4, "(010)": 0.28, "(110)": 0.383, "(101)": 0.392, "(011)": 0.387, "(111)": 0.38}}}, "at_0_K": {"Hall_coefficient_1e-10_m3_C": {"r²SCAN": {"equal_mean_free_paths": {"field along a": -5.67, "field along b": 1.85, "field along c": -2.82, "mean": -2.21}, "equal_relaxation_times": {"field along a": -4.8, "field along b": 2.69, "field along c": -0.258, "mean": -0.789}}}, "largest_change_of_a_component_with_finer_meshes_and_sheets_in_r²SCAN": {"equal_mean_free_paths": {"1e-10_m3_C": 0.012, "percent_of_the_largest_component": 0.2}, "equal_relaxation_times": {"1e-10_m3_C": 0.008, "percent_of_the_largest_component": 0.2}}}, "copper_calculated_likewise": {"Hall_coefficient_at_295_K_1e-10_m3_C": {"with_the_phonons'_scattering": {"r²SCAN": -0.399, "PBEsol": -0.389, "RPBE": -0.477}, "equal_mean_free_paths": {"r²SCAN": -0.357, "PBEsol": -0.358, "LAK": -0.35, "HSE06": -0.375}, "equal_relaxation_times": {"r²SCAN": -0.452, "PBEsol": -0.453, "LAK": -0.444, "HSE06": -0.472}}, "transverse_magnetoresistance_at_100_T_nm_percent": {"r²SCAN": 0.027, "PBEsol": 0.027, "LAK": 0.027, "HSE06": 0.028}}, "structure_in_r²SCAN": {"conventional_cell": {"lengths_A": [4.497, 11.026, 7.9357], "angles_deg": [90.0, 90.0, 90.0]}, "primitive_vectors_A": [[2.2485, -5.513, 0.0], [2.2485, 5.513, 0.0], [0.0, 0.0, 7.9357]], "fractional_sites": [["Sr", 0.9394, 0.0606, 0.25], ["Sr", 0.0606, 0.9394, 0.75], ["Pt", 0.2201, 0.7799, 0.25], ["Pt", 0.7799, 0.2201, 0.75], ["In", 0.6532, 0.3468, 0.0542], ["In", 0.3468, 0.6532, 0.5542], ["In", 0.6532, 0.3468, 0.4458], ["In", 0.3468, 0.6532, 0.9458]]}, "run_times": ["r²SCAN relaxation of the crystal, with a search for lower electronic states, in our DFT code (8 atoms): 230 s on 32 vCPUs (AMD EPYC).", "r²SCAN Fermi sheets at 295 K, with their orbits in a magnetic field, in our DFT code (8 atoms): 201 s on 16 vCPUs (AMD EPYC).", "r²SCAN Fermi sheets at 0 K, with their orbits in a magnetic field, in our DFT code, 2 runs (8 atoms): 58 to 127 s each on 16 vCPUs (AMD EPYC, Intel Xeon).", "PBEsol Fermi sheets at 295 K, with their orbits in a magnetic field, in our DFT code (8 atoms): 288 s on 16 vCPUs (Intel Xeon).", "LAK Fermi sheets at 295 K, with their orbits in a magnetic field, in our DFT code (8 atoms): 165 s on 16 vCPUs (AMD EPYC).", "HSE06 Fermi sheets at 295 K, with their orbits in a magnetic field, in our DFT code (8 atoms): 303 s on 16 vCPUs (Intel Xeon).", "r²SCAN with spin–orbit coupling Fermi sheets at 295 K, with their orbits in a magnetic field, in our DFT code, in which at least one calculation stopped for want of memory: 503 s on 16 vCPUs (Intel Xeon).", "r²SCAN with spin–orbit coupling Fermi sheets at 295 K, with their orbits in a magnetic field, in our DFT code (8 atoms): 173 s on 16 vCPUs (Intel Xeon).", "r²SCAN with spin–orbit coupling Fermi sheets at 295 K, for the sum over their triangles, in our DFT code (8 atoms): 155 s on 16 vCPUs (AMD EPYC)."]}